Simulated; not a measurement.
{"formula": "Sc6Pd5Zn", "space_group": "Cmmm", "property": "Bader charges", "method": {"name": "r²SCAN, with Bader's analysis of the density", "program": "our DFT code", "known_error": "In our tests on over 100 crystals, our DFT code's and VASP's mean charges of an element differed by 0.01 e in the median, and by about 0.3 e at most, in perchlorates, where our DFT code's match a calculation with all the electrons."}, "notes": ["Sites are numbered by element in the order of the structure's list, and are given only where an element's atoms differ by 0.05 e or more.", "A Bader charge is not an oxidation state: in a salt it's usually smaller, and in an alloy it also counts how the atoms share the space.", "Our own script averages the atoms' charges, and gives any maximum of the density on a bond between two like atoms of a non-metal or metalloid to those atoms.", "Electrons between the atoms, as in an electride, count as an atom's unless the density has a maximum there."], "structure": {"cell": {"a": 4.65, "b": 13.98, "c": 6.632}, "sites": [["Sc", "4k", 0, 0, 0.2472], ["Sc", "8n", 0, 0.3326, 0.2494], ["Pd", "2b", 0.5, 0, 0], ["Pd", "4i", 0, 0.1686, 0], ["Pd", "4j", 0, 0.1646, 0.5], ["Zn", "2c", 0.5, 0, 0.5]], "relaxed_in": "r²SCAN", "starting_structure": "a calculated one from the Alexandria database"}, "values": {"mean_charges_e": {"Sc": 1.58, "Pd": -1.68, "Zn": -1.06}, "charges_of_unlike_sites_e": {"Pd1": -1.75, "Pd2": -1.59, "Pd3": -1.74}, "mean_basin_volumes_Å3": {"Sc": 11.1, "Pd": 25.5, "Zn": 21.5}}, "ground_state": {"method": "r²SCAN", "program": "our DFT code", "energy_above_hull_meV_per_atom": 5, "magnetic_order": "none"}, "run_times": {"this_property": ["Our DFT code, r²SCAN single point with Bader charges (12 atoms, 432 k-points): 14 s on 16 vCPUs (AMD EPYC)."]}}